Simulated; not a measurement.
{"property": "hyperfine couplings of a paramagnetic defect, as ESR and ENDOR would see them", "host": "α-Al₂O₃", "formula": "Al2O3", "defect": "Ge on a site of Al next to Mg on a site of Al", "symbol": "Ge_Al–Mg_Al", "charge": 1, "spin_S": "1/2", "method": "Every coupling is calculated by DFT, and not measured, in the plane-wave PAW program VASP 6.6.1 (a patched build), with the tensors as in Szász, Hornos, Marsman and Gali (Phys. Rev. B 88, 075202). Each is under its method's name: the screened hybrid HSE06; DD-PBE0, an unscreened hybrid with a share of 1/ε∞ = 0.322 of exact exchange (with ε∞ from r²SCAN in our DFT code); the meta-GGA r²SCAN; or the GGA PBEsol. With less exact exchange a trapped carrier tends to spread further. The cell has 190 sites, on r²SCAN's lattice from our DFT code, with the Γ point alone, a cutoff of 405 eV and the PAW files Al_GW, Ge_d_GW, Mg_pv and O. The starting structure and the spin came from an earlier search over sites, shapes and spins, in r²SCAN and HSE06 in our DFT code. HSE06 relaxed it at that spin, aiming at forces under 0.05 eV/Å. Each method was then made self-consistent at that one structure and spin, from HSE06's orbitals. The contact term includes VASP's perturbative term for the core's polarisation at O, which VASP finds with a GGA's potential in every method. It leaves out the frozen core's polarisation at Al, Ge and Mg. The calculation is scalar-relativistic, with no spin–orbit coupling, and so has no g shift and no orbital term. It has no vibrations either. Nuclear spins, moments and abundances are from EasySpin's table, after Stone (IAEA INDC(NDS)-0658 and 0650).", "lab_check": "For nuclei other than transition-metal guests' own, the method passed its check against 73 measured couplings of 45 centres: HSE06's median error in a coupling's size was 7%, with 65 within 30%. DD-PBE0's was 7%, r²SCAN's 10% and PBEsol's 19%. HSE06's median error in 16 measured quadrupole couplings' sizes was 8%, and 58 of 71 centres had the point group of their source's model. Signs weren't checked, and many of the measured values were read from abstracts or from others' tables. Another 8 measured centres have no finished calculation.", "known_error": "In tests in HSE06 on a few centres, the largest coupling of the atom with the most spin changed by up to 7% in a cell twice as large (5 centres, in SiC, AlN, Si₃N₄ and HfO₂), by up to 3% with a higher cutoff and finer grids (9 centres), and by under 1% when relaxed further (10). In the first two of those tests, weaker couplings changed by up to 11% and 6%. All of those were at the Γ point. For five more centres in smaller cells of InGaZnO₄, In₂O₃ and ZnO, three of them at a mean-value point, the higher cutoff and finer grids changed none by over 4%. In narrower gaps the spin reaches further, and the errors are larger: for Se⁺ in Si, in PBEsol, 512 sites on a mesh changed the nearest Si's coupling by about 20%, and a weaker one by over a factor of two. Each PAW file was tested on a few small radicals or free ions, against all-electron X2C in PySCF in the same functional, with the coupling's operator by our own code. Each isotope below has VASP's error in a for the worst test with s-like spin, and for the worst with pure p or d spin, whose a comes from polarisation alone, where there was such a test. Those errors are percentages of the all-electron HSE06 value, and a positive one lies on the side away from zero. With p or d spin, much of r²SCAN's and PBEsol's difference from HSE06 in a is this error in the core's treatment, so b and the atoms' spins compare the functionals more fairly. The field gradients weren't tested in that way. Quadrupole couplings of B, Zn, Ga, Ge and In may be somewhat off. Searching 61 defects again, with three times the random moves, found a lower state at 7 of their 183 stable charges (4%).", "definitions": "Couplings are for H = S·A·I, with the state's whole spin S, and include the sign of the isotope's magnetic moment. The isotropic part a is the contact term. The axial part b is half of the dipolar principal value of largest size, so an axial tensor has a + 2b along its axis and a − b across it. At g = 2, 28.0 MHz splits a line by 1 mT. Vzz is the electric field gradient's principal value of largest size, and η is |Vxx − Vyy|/|Vzz|. In the methods other than HSE06, b and Vzz are from the principal values whose axes lie nearest to HSE06's. An atom's spin is the net spin, in electrons, of all the space that is nearer to it than to any other atom, so a vacancy's is shared among its neighbours. The parts by angular momentum are those within its PAW sphere, which misses much of a diffuse orbital and can take in some of a neighbour's. Places are in Å from the defect's middle. They and the axes are in the Cartesian frame of the primitive cell below. A small v is a vacancy.", "notes": ["DD-PBE0 gathers the spin more tightly, and has a force of 0.3 eV/Å at this structure. In a host that screens so weakly HSE06 can still spread a hole too far.", "The quadrupole coupling of Al may be somewhat too small, through its PAW file."], "structure_in_HSE06": {"in_words": "One Ge lies on a 6-fold site of Al, with 6 O at 1.86 to 1.95 Å. One Mg lies on a 6-fold site of Al, with 6 O at 1.93 to 2.11 Å. Those two atoms are 2.68 Å apart.", "atoms_as_element_x_y_z_spin": ["Ge -0.01 -0.02 1.34 0.00", "Mg 0.01 0.02 -1.34 0.00", "O -0.74 1.44 2.22 0.00", "O -0.91 -1.39 2.21 0.00", "O 1.63 -0.13 2.22 0.00", "O 0.75 1.27 0.13 0.00", "O 1.76 0.10 -2.14 0.01", "O -1.01 1.44 -2.14 0.01", "O -1.50 -0.02 0.11 0.00", "O 0.74 -1.33 0.10 0.00", "O -0.84 -1.54 -2.27 0.68"]}, "spin_on_all_atoms_by_element": {"HSE06": {"Al": -0.02, "Ge": 0.0, "Mg": 0.0, "O": 1.01}, "DD-PBE0": {"Al": -0.02, "Ge": 0.0, "Mg": 0.0, "O": 1.01}, "r²SCAN": {"Al": -0.01, "Ge": 0.0, "Mg": 0.0, "O": 1.01}, "PBEsol": {"Al": 0.0, "Ge": 0.0, "Mg": 0.0, "O": 1.0}}, "isotopes": {"²⁵Mg": {"I": "5/2", "γ/2π_MHz/T": -2.608, "Q_barn": 0.199, "natural_abundance_percent": 10.0, "tests_on_radicals": {"with s-like spin": {"all_electron_a_in_HSE06_MHz": -177, "VASP's_error_percent": {"HSE06": 0, "r²SCAN": -6, "PBEsol": 0}}, "VASP's_error_in_b_in_HSE06_percent": 1}}, "⁷³Ge": {"I": "9/2", "γ/2π_MHz/T": -1.49, "Q_barn": -0.19, "natural_abundance_percent": 7.73, "tests_on_radicals": {"with s-like spin": {"all_electron_a_in_HSE06_MHz": -209, "VASP's_error_percent": {"HSE06": -3, "r²SCAN": -4, "PBEsol": 0}}, "with pure p spin": {"all_electron_a_in_HSE06_MHz": -60.2, "VASP's_error_percent": {"HSE06": -12, "r²SCAN": -18, "PBEsol": 1}}, "VASP's_error_in_b_in_HSE06_percent": -1}}, "¹⁷O": {"I": "5/2", "γ/2π_MHz/T": -5.774, "Q_barn": -0.0256, "natural_abundance_percent": 0.038, "tests_on_radicals": {"with s-like spin": {"all_electron_a_in_HSE06_MHz": -275, "VASP's_error_percent": {"HSE06": 3, "r²SCAN": 15, "PBEsol": 6}}, "with pure p spin": {"all_electron_a_in_HSE06_MHz": -58.8, "VASP's_error_percent": {"HSE06": 5, "r²SCAN": 69, "PBEsol": 19}}, "VASP's_error_in_b_in_HSE06_percent": 2}}, "²⁷Al": {"I": "5/2", "γ/2π_MHz/T": 11.103, "Q_barn": 0.1466, "natural_abundance_percent": 100.0, "tests_on_radicals": {"with s-like spin": {"all_electron_a_in_HSE06_MHz": 640, "VASP's_error_percent": {"HSE06": -1, "r²SCAN": -5, "PBEsol": 0}}, "with pure p spin": {"all_electron_a_in_HSE06_MHz": -118, "VASP's_error_percent": {"HSE06": 4, "r²SCAN": 11, "PBEsol": -4}}, "VASP's_error_in_b_in_HSE06_percent": 0}}}, "about_the_shells": "No symmetry was imposed on the runs. The approximate point group has those of the crystal's operations that keep the nearby atoms within 0.07 Å (0.2 Å in a flexible network, if its bonds match), and the main spins and their couplings within 15%, in HSE06 or on a mesh if one was run. Spins and tensors are averaged over it, since the supercell and its k-point often have less symmetry than the defect. Where they split like nuclei by more than that, the group found is too low. A shell is the nuclei of one element that lie about as far from the defect's middle and whose principal values match within about 5% of the largest, by symmetry or by chance. Its values are their mean, and its place, neighbours and axis are those of one of them. Only the defect's own atoms, those with the most spin and the most strongly coupled are given, and none that lies nearly as close to the defect's image in the next cell. The values are for one frozen structure, whose spin can be gathered on fewer atoms than ESR finds. A real centre that hops or tunnels between like distortions shows their average, and one on another of the host's sites may differ.", "approximate_point_group": "C1", "shells": [{"nucleus": "²⁵Mg", "count": 1, "role": "the defect's own", "place_Å": "0.01 0.02 -1.34", "from_the_nearest_atom_with_the_most_spin_Å": 2.01, "neighbours": "6 O at 1.93 to 2.11 Å", "spin_on_each_atom": {"HSE06": 0.001, "DD-PBE0": 0.001, "r²SCAN": 0.0, "PBEsol": 0.001}, "spin_in_its_sphere_in_HSE06": {"s": -0.001, "d": 0.001}, "isotropic_a_MHz": {"HSE06": 2.02, "DD-PBE0": 1.87, "r²SCAN": 2.18, "PBEsol": 1.79}, "axial_b_MHz": {"HSE06": -0.51, "DD-PBE0": -0.55, "r²SCAN": -0.4, "PBEsol": -0.34}, "principal_values_in_HSE06_MHz": [2.54, 2.53, 0.99], "axis_of_b_in_HSE06": "0.42 0.76 0.50", "quadrupole_coupling_eQVzz/h_MHz": {"HSE06": -6.68, "DD-PBE0": -6.95, "r²SCAN": -6.0, "PBEsol": -5.22}, "η_in_HSE06": 0.97}, {"nucleus": "⁷³Ge", "count": 1, "role": "the defect's own", "place_Å": "-0.01 -0.02 1.34", "from_the_nearest_atom_with_the_most_spin_Å": 4.0, "neighbours": "6 O at 1.86 to 1.95 Å", "spin_on_each_atom": {"HSE06": 0.0, "DD-PBE0": 0.0, "r²SCAN": 0.0, "PBEsol": 0.0}, "isotropic_a_MHz": {"HSE06": 0.02, "DD-PBE0": 0.01, "r²SCAN": 0.05, "PBEsol": 0.06}, "axial_b_MHz": {"HSE06": -0.03, "DD-PBE0": -0.04, "r²SCAN": -0.03, "PBEsol": -0.02}, "principal_values_in_HSE06_MHz": [0.06, 0.05, -0.05], "quadrupole_coupling_eQVzz/h_MHz": {"HSE06": -6.24, "DD-PBE0": -6.57, "r²SCAN": -5.31, "PBEsol": -5.02}, "η_in_HSE06": 0.43}, {"nucleus": "¹⁷O", "count": 1, "role": "the one with the most spin in HSE06", "place_Å": "-0.84 -1.54 -2.27", "neighbours": "3 Al at 1.85 to 2.22 Å and 1 Mg at 2.01 Å", "spin_on_each_atom": {"HSE06": 0.68, "DD-PBE0": 0.744, "r²SCAN": 0.538, "PBEsol": 0.427}, "spin_in_its_sphere_in_HSE06": {"s": 0.01, "p": 0.564}, "isotropic_a_MHz": {"HSE06": -40.2, "DD-PBE0": -46.2, "r²SCAN": -66.0, "PBEsol": -17.7}, "core's_part_of_a_in_HSE06_MHz": 89.5, "axial_b_MHz": {"HSE06": -107, "DD-PBE0": -116, "r²SCAN": -85.5, "PBEsol": -66.0}, "principal_values_in_HSE06_MHz": [-254, 67.0, 66.6], "axis_of_b_in_HSE06": "0.26 0.73 -0.63", "quadrupole_coupling_eQVzz/h_MHz": {"HSE06": -12.6, "DD-PBE0": -13.8, "r²SCAN": -9.62, "PBEsol": -7.19}, "η_in_HSE06": 0.12}, {"nucleus": "¹⁷O", "count": 1, "place_Å": "-1.65 -0.15 -4.25", "from_the_nearest_atom_with_the_most_spin_Å": 2.56, "neighbours": "4 Al at 1.87 to 2.03 Å", "spin_on_each_atom": {"HSE06": 0.116, "DD-PBE0": 0.095, "r²SCAN": 0.132, "PBEsol": 0.126}, "spin_in_its_sphere_in_HSE06": {"s": 0.003, "p": 0.103}, "isotropic_a_MHz": {"HSE06": -13.3, "DD-PBE0": -14.1, "r²SCAN": -18.0, "PBEsol": -7.1}, "core's_part_of_a_in_HSE06_MHz": 16.8, "axial_b_MHz": {"HSE06": -20.2, "DD-PBE0": -17.1, "r²SCAN": -22.2, "PBEsol": -20.2}, "principal_values_in_HSE06_MHz": [-53.8, 6.96, 6.89], "axis_of_b_in_HSE06": "0.42 -0.48 0.77", "quadrupole_coupling_eQVzz/h_MHz": {"HSE06": -0.96, "DD-PBE0": -0.98, "r²SCAN": -0.97, "PBEsol": -0.97}, "η_in_HSE06": 0.97}, {"nucleus": "¹⁷O", "count": 1, "place_Å": "-0.74 -3.99 -2.10", "from_the_nearest_atom_with_the_most_spin_Å": 2.45, "neighbours": "4 Al at 1.86 to 1.97 Å", "spin_on_each_atom": {"HSE06": 0.076, "DD-PBE0": 0.067, "r²SCAN": 0.085, "PBEsol": 0.086}, "spin_in_its_sphere_in_HSE06": {"s": 0.002, "p": 0.069}, "isotropic_a_MHz": {"HSE06": -9.13, "DD-PBE0": -10.4, "r²SCAN": -12.4, "PBEsol": -5.48}, "core's_part_of_a_in_HSE06_MHz": 11.2, "axial_b_MHz": {"HSE06": -13.7, "DD-PBE0": -12.4, "r²SCAN": -14.9, "PBEsol": -14.2}, "principal_values_in_HSE06_MHz": [-36.5, 4.63, 4.52], "axis_of_b_in_HSE06": "-0.04 0.99 -0.16", "quadrupole_coupling_eQVzz/h_MHz": {"HSE06": 2.58, "DD-PBE0": 2.55, "r²SCAN": 2.43, "PBEsol": 2.32}, "η_in_HSE06": 0.53}, {"nucleus": "²⁷Al", "count": 1, "place_Å": "-2.52 -1.39 -3.03", "from_the_nearest_atom_with_the_most_spin_Å": 1.85, "neighbours": "6 O at 1.83 to 2.01 Å", "spin_on_each_atom": {"HSE06": -0.008, "DD-PBE0": -0.008, "r²SCAN": -0.006, "PBEsol": -0.004}, "spin_in_its_sphere_in_HSE06": {"s": -0.003, "p": -0.005, "d": -0.002}, "isotropic_a_MHz": {"HSE06": -22.0, "DD-PBE0": -22.7, "r²SCAN": -18.9, "PBEsol": -14.6}, "axial_b_MHz": {"HSE06": 0.98, "DD-PBE0": 1.11, "r²SCAN": 0.58, "PBEsol": 0.41}, "principal_values_in_HSE06_MHz": [-23.3, -22.7, -20.0], "axis_of_b_in_HSE06": "0.89 -0.17 0.42", "quadrupole_coupling_eQVzz/h_MHz": {"HSE06": 2.63, "DD-PBE0": 2.52, "r²SCAN": 2.89, "PBEsol": 3.18}, "η_in_HSE06": 0.41}, {"nucleus": "²⁷Al", "count": 1, "place_Å": "0.07 -2.84 -0.71", "from_the_nearest_atom_with_the_most_spin_Å": 2.22, "neighbours": "6 O at 1.79 to 2.22 Å", "spin_on_each_atom": {"HSE06": -0.001, "DD-PBE0": 0.0, "r²SCAN": -0.001, "PBEsol": 0.001}, "spin_in_its_sphere_in_HSE06": {"s": -0.002, "p": -0.002, "d": 0.001}, "isotropic_a_MHz": {"HSE06": -18.0, "DD-PBE0": -18.9, "r²SCAN": -14.2, "PBEsol": -9.28}, "axial_b_MHz": {"HSE06": 1.17, "DD-PBE0": 1.33, "r²SCAN": 0.89, "PBEsol": 0.87}, "principal_values_in_HSE06_MHz": [-19.3, -19.1, -15.7], "axis_of_b_in_HSE06": "0.21 -0.68 0.70", "quadrupole_coupling_eQVzz/h_MHz": {"HSE06": 4.99, "DD-PBE0": 5.16, "r²SCAN": 4.51, "PBEsol": 4.32}, "η_in_HSE06": 0.62}, {"nucleus": "¹⁷O", "count": 1, "place_Å": "-1.63 -2.84 0.00", "from_the_nearest_atom_with_the_most_spin_Å": 2.73, "neighbours": "4 Al at 1.84 to 2.06 Å", "spin_on_each_atom": {"HSE06": 0.043, "DD-PBE0": 0.037, "r²SCAN": 0.051, "PBEsol": 0.052}, "spin_in_its_sphere_in_HSE06": {"s": 0.001, "p": 0.039}, "isotropic_a_MHz": {"HSE06": -2.65, "DD-PBE0": -3.3, "r²SCAN": -5.24, "PBEsol": -1.11}, "core's_part_of_a_in_HSE06_MHz": 6.42, "axial_b_MHz": {"HSE06": -7.94, "DD-PBE0": -7.13, "r²SCAN": -9.07, "PBEsol": -8.69}, "principal_values_in_HSE06_MHz": [-18.5, 5.33, 5.24], "axis_of_b_in_HSE06": "-0.20 -0.64 0.74", "quadrupole_coupling_eQVzz/h_MHz": {"HSE06": 2.27, "DD-PBE0": 2.27, "r²SCAN": 2.15, "PBEsol": 2.1}, "η_in_HSE06": 0.7}], "agreement_between_methods": {"about": "Each is against HSE06. The overlap is 1 − Σ|s − s′|/Σ(|s| + |s′|) over all atoms, and is 1 where their spins are the same. The counts and the mean are over the shells above that have a principal value of 5 MHz or more in HSE06, and the mean is of the changes' sizes, in the principal value whose axis lies nearest to that of HSE06's largest.", "DD-PBE0": {"overlap_of_the_atoms'_spins": 0.94, "shells_with_the_same_sign_of_a": "6 of 6", "same_strongest_shell": true, "mean_change_in_the_largest_principal_value_percent": 6}, "r²SCAN": {"overlap_of_the_atoms'_spins": 0.86, "shells_with_the_same_sign_of_a": "6 of 6", "same_strongest_shell": true, "mean_change_in_the_largest_principal_value_percent": 17}, "PBEsol": {"overlap_of_the_atoms'_spins": 0.75, "shells_with_the_same_sign_of_a": "6 of 6", "same_strongest_shell": true, "mean_change_in_the_largest_principal_value_percent": 24}}, "host_crystal": {"space_group": "R-3c", "primitive_cell_Å": ["-4.7596 0.0000 0.0000", "2.3798 -4.1219 0.0000", "-2.3798 1.3740 4.3321"], "supercell_matrix": [[-2, -3, -1], [0, 2, -1], [3, 0, -1]], "nearest_image_Å": 12.7}, "run_times": ["a rough start in PBEsol or PBEsol+U, an HSE06 relaxation, and the couplings in HSE06 and then in the three other methods, in VASP (190 atoms): 4,054 s on 16 vCPUs (Intel Xeon)."]}